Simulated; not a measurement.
{"formula": "PbPd2O4", "space_group": "I4_1/a", "property": "optical response and colour of a metal", "method": {"name": "r²SCAN", "program": "dft", "known_error": "In our tests on 21 metals, its reflectance near 633 nm missed the measured one by 4 percentage points in the median, but by 19 to 28 in copper, TiN and AuAl₂, and in an earlier test by 38 in VN."}, "notes": ["The spectrum is that of independent particles, without local fields or spin–orbit coupling. The free electrons' damping isn't calculated, but taken as 0.1 eV. The transitions between bands are smeared by 0.1 eV, and their lifetimes, which would smooth peaks and dips, are left out.", "A reflectance is a flat surface's at normal incidence, and the colour is that of its mirror reflection in daylight. They and ε are means over polarisations. The film is free-standing and has that mean ε, and the sunlight is AM1.5G. The sphere is far smaller than the wavelength, and a value for a range is a mean over photon energy. The dip is the lowest clear local minimum from 390 to 750 nm, and its place is only rough.", "The lowest plasmon is taken as the first energy at which ε₁ rises through zero with an ε₂ under 2, or under 5 if that zero is sharp."], "caution": "The crystal's structure or ground state is in some doubt; see the notes after the results.", "structure": {"origin_choice": 2, "cell": {"a": 5.83, "c": 10.066}, "sites": [["Pb", "4a", 0, 0.25, 0.125], ["Pd", "8d", 0, 0, 0.5], ["O", "16f", 0.1612, 0.0532, 0.3265]], "relaxed_in": "r²SCAN", "starting_structure": "a calculated one from the Materials Project"}, "values": {"unscreened_plasma_energy_of_free_electrons_eV": 2.36, "least_unscreened_plasma_energy_over_polarisations_eV": 1.66, "polarisation_of_plasmon_and_onset": "across c", "lowest_plasmon_eV": null, "interband_onset_eV": null, "reflectance_percent": {"450 nm": 28, "550 nm": 45, "633 nm": 43, "650 nm": 43}, "permittivity_at_633_nm": {"ε1": 7.5, "ε2": 13}, "dip_in_reflectance": {"wavelength_nm": 430, "reflectance_percent": 28}, "interband_ε2": {"0.5 eV": 2.9, "0.75 eV": 1.9, "1 eV": 3.6, "1.25 eV": 4.1, "1.5 eV": 11, "2 eV": 13, "3 eV": 6.4, "5 eV": 3.9}, "colour_CIELAB": {"L*": 72, "a*": -7, "b*": 17, "C*": 18}, "sunlight_absorbed_by_an_opaque_piece_percent": 63, "daylight_through_a_10_nm_film_percent": 34, "width_of_hyperbolic_range_eV": 0.0, "absorption_of_a_small_sphere_in_water_um2_per_um3": {"400 to 700 nm": 17, "700 to 1350 nm": 3.3}, "mean_interband_ε2_from_800_to_2500_nm": 4.2}, "ground_state": {"method": "r²SCAN", "program": "dft", "energy_above_hull_meV_per_atom": 1, "magnetic_order": "none"}, "notes_on_the_results": {"notes": ["The free electrons' plasma energy is 2.36 eV (2.6 across c and 1.7 along c). The plasmon is given for light polarised across c, where the crystal conducts best. That polarisation's ε₁ first rises through zero at 0.73 eV, but with an ε₂ of 4.1 that is too damped to count as a plasmon. With such a loss a zero counts only if its width is under a fifth of its energy, and this one's width is 0.16 eV, which depends on the assumed damping. That polarisation has no plasmon up to 24 eV. By axis, the lowest plasmons are: none under 8 eV (a zero at 0.73 eV is too damped) across c and 0.58 eV along c.", "Up to 8 eV, the mean ε₂ of the transitions between bands has local peaks of 14 at 2.2 eV, 10 at 3.4 eV and 6.5 at 5.8 eV. For light polarised across c, the ε₂ of the transitions between bands is already over 1 at 0.3 eV, the lowest energy that is looked at, so no onset is given.", "At 633 nm, depending on the polarisation, it reflects 44% across c and 39% along c, a contrast of 5 points.", "Between 0.5 and 5 eV, a small sphere of it in water absorbs with its most prominent peak at 4.24 eV, where its cross-section for each volume is 48 μm² per μm³ and ε is 1.2 + 4.1i for the polarisation that absorbs most. The sphere's plasmon needs ε₁ near −3.5 and a small ε₂.", "From 5.89 eV to 6.49 eV, ε₁ is negative for one polarisation and positive for another, and that is the widest of several such stretches. But to count as hyperbolic it has to be larger in size than ε₂ in both, and no such range is 0.05 eV wide. Within that stretch it comes nearest at 6.32 eV, where ε is 2.2 + 5.4i across c and −0.88 + 3.9i along c.", "The remaining notes are on the crystal's structure and ground state.", "Learned potentials relaxed some other structures of this formula and put them higher, and DFT didn't calculate them, so one may still be lower."]}, "run_times": {"this_property": ["r²SCAN single point with independent-particle optics (14 atoms, 432 k-points, 75 empty bands): 46 min on 4 vCPUs (AMD EPYC)."]}}